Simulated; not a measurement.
{"formula": "Ba3B2N4", "space_group": "Immm", "property": "relaxed structure and formation energy", "method": {"name": "r²SCAN", "program": "dft", "known_error": "On compounds other than oxides and halides in our tests, it missed measured formation enthalpies by 0.06 eV per atom and volumes by 1.6% on average. Its competing phases and elements may have used any of our builds. Put on one zero, their energies agreed within 0.13 meV per atom in nine of ten, but about one magnetic run in fifty ended in another state."}, "notes": ["A learned potential took the relaxation's first steps, and DFT finished it. No distortion of lower symmetry was looked for, except any that an order of spins or orbitals brings, so the crystal may be unstable against one.", "The hull is built from a list of measured and predicted phases of these elements, in the same method. Most of those were relaxed by a learned potential and then loosely by DFT, which in a few left the potential's cell as it was.", "A label such as Ba1 counts that element's sites, in the structure's order.", "The formation energy is relative to bcc Ba, α-rhombohedral B and N₂ molecules.", "The gap in r²SCAN is typically 20 to 30% too narrow, by our tests."], "values": {"formation_energy_eV_per_atom": -1.197, "energy_above_hull_meV_per_atom": 28, "cohesive_energy_eV_per_atom": 5.38, "band_gap_eV": 1.79, "gap_is_direct": false, "least_direct_gap_eV": 1.93, "density_g_per_cm3": 4.77, "volume_Å3_per_atom": 18.96, "magnetic_order": "none", "dimensions_of_bonding": 3, "is_polar": false, "nearest_neighbours_Å": {"B–N": 1.34, "Ba–N": 2.83, "Ba–B": 2.85}, "neighbours": {"Ba1": "4 B at 2.85 Å and 8 N at 3.05 Å", "Ba2": "6 N (2 at 2.83 and 4 at 2.88 Å) [BaN₆ trigonal prism]", "B": "2 N at 1.34 Å (166° apart) and 2 Ba at 2.85 Å", "N": "1 B at 1.34 Å and 5 Ba (1 at 2.83, 2 at 2.88 and 2 at 3.05 Å)"}, "lowest_mixture_of_other_formulas": [{"formula": "Ba3B3N5", "space_group": "P-1", "share_of_atoms": 0.611, "formation_energy_eV_per_atom": -1.144, "structure_is_from": "the Materials Project"}, {"formula": "Ba3BN3", "space_group": "P4/mmm", "share_of_atoms": 0.389, "formation_energy_eV_per_atom": -1.004, "structure_is_by_analogy": true}], "energy_above_that_mixture_meV_per_atom": -107}, "measured": ["Measured on Ba3B2N4 (P212121): volume 19.25 Å³/atom (diffraction)."], "structure": {"cell": {"a": 4.065, "b": 7.261, "c": 11.56}, "sites": [["Ba", "2a", 0, 0, 0], ["Ba", "4j", 0.5, 0, 0.3015], ["B", "4h", 0, 0.2242, 0.5], ["N", "8l", 0, 0.2467, 0.3849]], "relaxed_in": "r²SCAN", "before_relaxation": {"source": "a calculated one from the Alexandria database", "space_group": "Immm", "cell": {"a": 4.108, "b": 7.306, "c": 11.669}, "sites": [["Ba", "2a", 0, 0, 0], ["Ba", "4j", 0.5, 0, 0.3018], ["B", "4h", 0, 0.2253, 0.5], ["N", "8l", 0, 0.2466, 0.3851]]}}, "notes_on_the_results": {"notes": ["Through its 8 N, Ba1 shares faces with 2 Ba, edges with 8 Ba, and corners with 8 Ba. Through its 6 N, Ba2 shares edges with 10 Ba, and corners with 4 Ba (Ba–N–Ba 174°). That count leaves out B.", "The crystal lies 28 meV per atom above another structure of this formula, a measured one (COD 1510704) in space group P2_12_12_1. That structure has a formation energy of −1.225 eV per atom and 19.4 Å³ per atom, and is listed with 36 atoms in its primitive cell. On its own mesh of k-points, that structure's gap is 2.9 eV in r²SCAN.", "No moments survive from a start with parallel spins.", "The band gap is indirect, from a point near k = (0.21, 0, 1) to a point near k = (0.43, 0, 1). The least direct gap lies at a point near k = (0.36, 0, 1). Here k is in the reciprocal axes of the conventional cell."]}, "run_times": {"relaxation_and_ground_state": ["The learned potential PET-MAD, first guess at the structure, which DFT may not use (9 atoms): 14 s on 4 vCPUs (AMD EPYC).", "r²SCAN single point, 2 runs (9 atoms): 9 s (48 k-points, spin-polarised) and 14 s (288 k-points) on 4 vCPUs (AMD EPYC).", "r²SCAN relaxation (9 atoms, 48 k-points, 6 steps): 11 s on 4 vCPUs (AMD EPYC).", "r²SCAN single point with band energies, 3 runs (9 atoms, 48 k-points): from 7 s (bands at 14 k-points) to 11 s (bands at 79 k-points) on 4 vCPUs (AMD EPYC), summing to 25 s.", "Together these used 4.9 vCPU-minutes."]}}